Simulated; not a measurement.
{"formula": "Ag2OF3", "space_group": "P-1", "property": "orbital make-up of the electronic states", "method": {"name": "r²SCAN+rVV10, with Löwdin's projections of the states", "program": "our DFT code", "known_error": "In our tests on 61 crystals, our DFT code and VASP agreed within 0.05 eV on a centre and 1 point on a share nine times in ten, but another choice of orbitals often changes a share by 10 to 60% of itself, and typically moves a centre by 0.1 eV, or by 0.3 for an early metal's d and 0.7 for a metal's p."}, "notes": ["Our DFT code projects the states on free atoms' orbitals, made orthogonal by Löwdin's method, and our own script averages over energy, so counts and shares are approximate.", "A shell's centre is the mean energy of the middle 80% of its filled states, over all its element's atoms, and its marks are the means around their 10% and 90% points. Its count includes its share of the bonds, so a formally empty shell has one too.", "What a shell has below the lowest energy that is counted, as in the 2s bands of N, O and F, is left out, so its count can be short.", "Energies are from the valence-band top, and states are counted down to −12 eV. A shell may have gaps between its marks, so its centre is a mean and needn't be a level. Weight in a distant band can pull a mark far out, and the centre too.", "The shares of the highest filled and the lowest empty state are means over any states that are degenerate with them. Those within 0.3 eV can differ, since a flatter band nearby can outweigh that state.", "The rest of the states lies in shells that aren't named, such as most elements' outer s, or in no orbital, as between the atoms. Most metals' empty p shells aren't projected on, so their neighbours' counts and shares take in part of that weight.", "The remaining notes are on the crystal's structure and ground state.", "Without a U, the gap in r²SCAN+rVV10 of a compound with moments on an open d shell can be several times too narrow.", "r²SCAN+rVV10 can choose the wrong magnetic order, or give one to a crystal that really has none."], "caution": "The crystal's structure or ground state is in some doubt; see the notes after the results.", "values": {"filled_shells": {"Ag 4d": {"electrons_per_atom": 9.6, "centre_eV": -2.3, "lower_mark_eV": -5.0, "upper_mark_eV": -0.8}, "O 2p": {"electrons_per_atom": 3.8, "centre_eV": -5.79, "lower_mark_eV": -8.3, "upper_mark_eV": -1.0}, "F 2p": {"electrons_per_atom": 5.7, "centre_eV": -3.82, "lower_mark_eV": -5.7, "upper_mark_eV": -1.4}}, "shares_within_0.3_eV_of_the_valence_band_top_percent": {"Ag 4d": 54, "O 2p": 24, "F 2p": 19, "the rest": 2}, "shares_within_0.3_eV_of_the_conduction_band_bottom_percent": {"Ag 4d": 58, "F 2p": 38, "O 2p": 1, "the rest": 4}, "shares_of_the_highest_filled_state_percent": {"Ag 4d": 53, "O 2p": 27, "F 2p": 18, "the rest": 2}, "shares_of_the_lowest_empty_state_percent": {"Ag 4d": 60, "F 2p": 34, "O 2p": 1, "the rest": 5}}, "structure": {"cell": {"a": 4.157, "b": 6.611, "c": 6.631, "alpha": 110.39, "beta": 102.48, "gamma": 93.69}, "sites": [["Ag", "2i", 0.3666, 0.1317, 0.1747], ["Ag", "2i", 0.0621, 0.4214, 0.756], ["O", "2i", 0.3991, 0.9836, 0.5505], ["F", "2i", 0.0436, 0.1686, 0.8743], ["F", "2i", 0.4336, 0.5607, 0.2346], ["F", "2i", 0.0761, 0.7016, 0.6779]], "relaxed_in": "r²SCAN+rVV10", "starting_structure": "a calculated one from the Alexandria database"}, "ground_state": {"method": "r²SCAN+rVV10", "program": "our DFT code", "energy_above_hull_meV_per_atom": 43, "magnetic_order": "antiferromagnetic"}, "notes_on_the_results": {"notes": ["The remaining notes are on the crystal's structure and ground state.", "The crystal's relaxation moved far from the starting structure.", "The crystal's strongest bonds, judged by their lengths, formed layers before its relaxation, and now form a three-dimensional network."]}, "run_times": {"this_property": ["Our DFT code, r²SCAN+rVV10 single point with density of states (24 atoms, 5×5×5 k-mesh, 648-point k-mesh for the density of states, spin-polarised): 2.0 min on 16 vCPUs (AMD EPYC)."]}}